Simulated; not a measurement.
{"formula": "BiTeCl", "space_group": "P6_3mc", "property": "relaxed structure and ground state", "method": {"name": "r²SCAN+D4", "program": "dft", "in_general": "The crystal is relaxed with density functional theory in a plane-wave PAW code, using r²SCAN+D4, with spin. That is r²SCAN, a meta-GGA functional, with the D4 correction for dispersion forces. DFT starts from a learned potential's guess (PET-MAD or PET-OMat) where that lies near the starting structure, and from the starting structure too where the guess goes far. A few collinear magnetic orders are tried wherever a moment survives, and the relaxation keeps the starting symmetry unless such an order lowers it. All this is at 0 K, for perfectly ordered crystals, without zero-point energy, spin–orbit coupling or a Hubbard U. D4 adds an attraction between pairs of atoms, whose strength goes by their elements, their numbers of neighbours and their estimated charges, and a term for triples. For many elements the pairs' strength can change abruptly with the number of neighbours, which put steps of up to 40 meV per atom in the energies of their measured crystals as we scaled the cells. Such steps turned up with Be, Na, Mg, K, Ca, Cr, Mn, Fe, Co, Ni, Rb, Sr, Tc, Ru, Pd, In, Sn, Cs, Ba, Eu, Re, Os, Tl and Pb, though seldom with some of them. Smaller ones, of up to about 7 meV per atom, also turned up with some of the other elements, most often Mo and W.", "caveats": ["Spin–orbit coupling, which is left out, may narrow or close this gap. In our tests on 266 insulators with bismuth, pooled over methods from PBE and r²SCAN to hybrids and G₀W₀, it took 0.45 eV off the gap in the median, and up to 1.7."]}, "values": {"volume_Å3_per_atom": 33.48, "density_g_per_cm3": 6.15, "formation_energy_eV_per_atom": -0.715, "band_gap_eV": 1.55, "least_direct_gap_eV": 1.59, "magnetic_order": "none"}, "structure": {"cell": {"a": 4.268, "c": 12.735}, "sites": [["Bi", "2b", "1/3", "2/3", 0], ["Te", "2b", "1/3", "2/3", 0.3634], ["Cl", "2a", 0, 0, 0.1309]], "relaxed_in": "r²SCAN+D4", "starting_structure": "a calculated one from the Materials Project", "before_relaxation": {"space_group": "P6_3mc", "cell": {"a": 4.284, "c": 13.09}, "sites": [["Bi", "2b", "1/3", "2/3", 0], ["Te", "2b", "1/3", "2/3", 0.3668], ["Cl", "2a", 0, 0, 0.126]]}}, "notes_on_the_results": {"notes": ["Relaxed BiTeCl: space group P6_3mc, 6 atoms in the primitive cell, 33.48 Å³ per atom, 6.15 g/cm³", "Neighbours: Bi has 3 Cl at 2.98 Å and 3 Te at 3.02 Å. Te has 3 Bi at 3.02 Å. Cl has 3 Bi at 2.98 Å.", "The strongest bonds, judged by their lengths, form layers, and the shortest contact between those is Te–Cl at 3.85 Å.", "Formation energy: −0.715 eV per atom, from rhombohedral Bi (space group R-3m), trigonal Te (space group P3_121) and Cl₂ molecules.", "Magnetism: no moments survive from a start with parallel spins.", "Band gap (r²SCAN+D4): 1.55 eV, indirect, from a point near k = (0.05, 0.02, 0) to Γ. At their nearest, the two edges' k-points lie 0.10 Å⁻¹ apart. The least direct gap is 1.59 eV, at Γ. Spin–orbit coupling, which is left out, may narrow or close this gap. In our tests on 266 insulators with bismuth, pooled over methods from PBE and r²SCAN to hybrids and G₀W₀, it took 0.45 eV off the gap in the median, and up to 1.7. Here k is in the reciprocal axes of the conventional cell."]}, "run_times": {"this_calculation": ["r²SCAN+D4 single point (6 atoms, 54 k-points, spin-polarised): 13 s on 4 vCPUs (AMD EPYC).", "r²SCAN+D4 relaxation, 2 runs (6 atoms): 12 s (54 k-points, 7 steps) and 14 s (243 k-points, 4 steps) on 4 vCPUs (AMD EPYC).", "r²SCAN+D4 single point with band energies, 4 runs (6 atoms, 54 k-points): from 5 s (bands at 3 k-points) to 10 s (bands at 48 k-points) on 4 vCPUs (AMD EPYC), summing to 25 s.", "Together these used 4.3 vCPU-minutes."]}}